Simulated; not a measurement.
{"series": "The I2 stacking fault on (0 0 0 1) in hcp Ru(1−x)Ir(x)", "what_changes": "the composition", "about": "These values are gathered from the members' own records, and the series may have further members that aren't given here. A pair of members is compared in the methods that have both. The methods disagree on it if two put it in opposite orders, each by more than any stated margin, and it's otherwise too close to tell if one is within that margin. Signs are counted likewise. A percentage is null where the mean size is within the margin. Agreement between methods doesn't show that they're right.", "quantities": [{"quantity": "the fault's energy, in mJ/m²", "methods_and_checks": ["r²SCAN relaxed a member in our DFT code, with plane waves and PAW, and any other functional is a single point on that structure, scaled to its own volume but for HSE06 and TASK. The changes from the pure host missed their check against six measured alloys, of Cu, Ag, Ni and Ge. All fell, as measured, but five fell too far, and the median error was 91% (19 mJ/m²). In Cu that can take the energy below zero, where the measured ones stay positive. The one semiconductor was GeSi, whose measured change is within its own error. Real alloys needn't be random."], "members": [{"member": "x = 0", "r2SCAN": 663.0, "PBEsol": 651.0, "RPBE": 582.0}, {"member": "x = 0.167", "note": "Its 3 quasirandom cells span 0.7 mJ/m².", "r2SCAN": 576.0, "PBEsol": 573.0, "RPBE": 510.0, "r2SCAN in VASP": 566.0}, {"member": "x = 0.333", "note": "Its 3 quasirandom cells span 1.9 mJ/m².", "r2SCAN": 412.0, "PBEsol": 411.0, "RPBE": 370.0}], "agreement": {"margin": 3.0, "all methods": {"on_each_member's_sign": {"agree": 3, "disagree": 0}, "on_each_pair's_order": {"agree": 3, "disagree": 0}}, "PBEsol against r2SCAN": {"on_each_member's_sign": {"agree": 3, "disagree": 0}, "on_each_pair's_order": {"agree": 3, "disagree": 0}, "mean_difference": -5.33, "mean_absolute_difference_as_percent_of_the_mean_size": 1.0, "mean_absolute_difference_in_changes_between_members_as_percent_of_their_mean_size": 4.4}, "RPBE against r2SCAN": {"on_each_member's_sign": {"agree": 3, "disagree": 0}, "on_each_pair's_order": {"agree": 3, "disagree": 0}, "mean_difference": -63.0, "mean_absolute_difference_as_percent_of_the_mean_size": 11.4, "mean_absolute_difference_in_changes_between_members_as_percent_of_their_mean_size": 15.5}}}]}